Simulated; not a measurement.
{"formula": "BaVO2(AsO4)", "space_group": "P2_1/c", "property": "Seebeck coefficient against doping and temperature", "of": {"carriers": "holes"}, "method": {"name": "Boltzmann equation at a constant relaxation time, on r²SCAN's bands with spin–orbit coupling", "program": "The DFT code and BoltzTraP2 26.3.1", "known_error": "In our only tests with gaps over 1 eV in r²SCAN, on three oxides and TiCoSb, whose gaps reach 2.2 eV, it fell short of all 14 measured coefficients, typically by a third. Our checks add no k-points between the lines that a note describes, so a value can occasionally be off by several times what they show, above all where many bands cross near an edge, as in a supercell."}, "notes": ["Each mass is that of one parabolic band with as many holes and the same conductivity or Seebeck coefficient.", "The values without an axis are for grains of all orientations side by side. In so low a symmetry the axes are the conductivity's principal ones, which are found anew at each doping and temperature.", "While one sign of carrier conducts, the coefficient depends on how the relaxation time changes with energy, and not on its length. The second set of values has scattering in proportion to the density of states, which in doped crystals missed measurements by more, nearly always falling short, and sometimes had the wrong sign.", "Doping only moves the Fermi level in the static crystal's bands, which is crude at 10²¹ per cm³. Phonon drag and polarons are left out, and whether the crystal can be so doped or so heated isn't calculated.", "The remaining notes are on the crystal's structure and ground state.", "In our tests on thirteen oxides of pentavalent V, the gap in r²SCAN was from 13% narrower than the measured one to 30% wider, and more often wider."], "caution": "Some of these results are doubtful; see the notes after them.", "structure": {"cell": {"a": 5.743, "b": 10.223, "c": 8.913, "beta": 90.78}, "sites": [["Ba", "4e", 0.1443, 0.1947, 0.0869], ["V", "4e", 0.3465, 0.5908, 0.0862], ["As", "4e", 0.3461, 0.6148, 0.7198], ["O", "4e", 0.1037, 0.6381, 0.1602], ["O", "4e", 0.1063, 0.5786, 0.6229], ["O", "4e", 0.2857, 0.6761, 0.8941], ["O", "4e", 0.3092, 0.0621, 0.5225], ["O", "4e", 0.4759, 0.2273, 0.8586], ["O", "4e", 0.4876, 0.0326, 0.2345]], "relaxed_in": "r²SCAN", "starting_structure": "a calculated one from the Materials Project"}, "values": {"net_doping_per_cm3": [1e+18, 1e+19, 1e+20, 1e+21], "seebeck_coefficient_microvolt_per_K": {"300 K": [709, 511, 313, 118], "600 K": [766, 568, 370, 171], "900 K": [804, 605, 407, 208]}, "seebeck_coefficient_with_scattering_by_density_of_states_microvolt_per_K": {"300 K": [673, 475, 277, 80], "600 K": [737, 538, 340, 141], "900 K": [778, 580, 382, 183]}, "seebeck_coefficient_by_axis_microvolt_per_K": {"best conducting": {"300 K": [704, 506, 308, 112], "600 K": [760, 562, 363, 164], "900 K": [796, 598, 399, 200]}, "second": {"300 K": [712, 514, 315, 119], "600 K": [767, 569, 370, 172], "900 K": [803, 605, 406, 208]}, "third": {"300 K": [null, null, null, 182], "600 K": [823, 625, 426, 226], "900 K": [859, 661, 462, 264]}}, "conductivity_over_relaxation_time_1e18_per_ohm_m_s": {"300 K": [0.0078, 0.078, 0.77, 6.3], "600 K": [0.0042, 0.042, 0.41, 3.5], "900 K": [0.0026, 0.026, 0.25, 2.3]}, "conductivity_over_relaxation_time_by_axis_1e18_per_ohm_m_s": {"best conducting": {"300 K": [0.016, 0.16, 1.6, 13], "600 K": [0.0082, 0.082, 0.8, 6.8], "900 K": [0.0049, 0.049, 0.48, 4.3]}, "second": {"300 K": [0.0065, 0.065, 0.64, 5.4], "600 K": [0.0035, 0.035, 0.35, 3.0], "900 K": [0.0022, 0.022, 0.22, 1.9]}, "third": {"300 K": [null, null, null, 1.0], "600 K": [0.00082, 0.0082, 0.082, 0.78], "900 K": [0.00066, 0.0066, 0.066, 0.63]}}, "fermi_level_below_the_valence_band_top_eV": {"300 K": [-0.16, -0.1, -0.04, 0.03], "600 K": [-0.38, -0.26, -0.14, -0.01], "900 K": [-0.62, -0.44, -0.26, -0.08]}, "conductivity_mass_in_electron_masses": {"300 K": [3.6, 3.6, 3.7, 4.5], "600 K": [6.8, 6.8, 6.9, 8.0], "900 K": [11, 11, 11, 12]}, "seebeck_mass_in_electron_masses": {"300 K": [5.3, 5.3, 5.2, 4.4], "600 K": [4.1, 4.1, 4.1, 3.7], "900 K": [3.7, 3.7, 3.7, 3.4]}, "highest_power_factor_over_relaxation_time_1e10_W_per_m_K2_s": {"300 K": 11, "600 K": 11, "900 K": 9.9}, "doping_at_that_power_factor_per_cm3": {"300 K": 4e+20, "600 K": 7e+20, "900 K": 1e+21}, "seebeck_coefficient_at_that_power_factor_microvolt_per_K": {"300 K": 185, "600 K": 197, "900 K": 208}, "gap_of_these_bands_eV": 3.03}, "ground_state": {"method": "r²SCAN", "program": "dft", "energy_above_hull_meV_per_atom": 0, "magnetic_order": "none"}, "notes_on_the_results": {"notes": ["The bands have a gap of 3.03 eV, against a gap of 3.03 eV without spin–orbit coupling.", "Within 0.3 eV of their top, the valence bands have maxima at the zone-boundary point k = (0.5, 0.5, −0.5) (one valley, shared by 2 bands), at Γ (one valley, 0.04 eV lower), at the zone-boundary point k = (0.5, 0.5, 0) (one valley, 0.15 eV lower), at a point near k = (0.28, 0.5, 0.08) (2 valleys, 0.15 eV lower) and further off at other points. Here k is in the reciprocal axes of the conventional cell. Valleys with a barrier of under 15 meV between them count as one. Where two bands cross, the interpolation can make the crossing look like a valley.", "The sums count the calculated bands' states within 1.2 eV of the band edges, with BoltzTraP2's limit on the Fermi function's argument (fd._FD_XMAX) set to 60. For the second set, our script finds the mean squared velocity at each energy in bins of 0.005 meV, on up to eight randomly shifted k-meshes.", "BoltzTraP2 interpolated the bands from 231 k-points that symmetry leaves distinct, and misses further points near the edges by about 1 meV. The crystal's lattice planes lie up to 10.2 Å apart, so each k-point near a band edge was put on a line of 12 across the zone, at right angles to those planes. As a check, the sums were repeated with lines of half as many, and with a Fourier series that is smoother from one line to the next, each time with other random shifts. That changes the given tables of Seebeck coefficients and conductivities by 4% or less, with a coefficient's size taken as at least 86 μV/K and at most 500. Any that it changes by over 5%, or doesn't give, is null, as is an axis's coefficient wherever its conductivity is. So is any mass or power factor that rests on one, or itself changes by over 10%, or whose best doping isn't settled.", "The highest power factor is sought among the dopings of 10¹⁷ to 10²¹ per cm³ that give the coefficient the carriers' own sign, and leave the Fermi level within 0.5 eV of the gap. At 900 K it is still rising at one of those limits."]}, "run_times": {"this_property": ["r²SCAN+SOC single point with band energies, 2 runs (36 atoms, 24 k-points): 56 s (bands at 30 k-points) and 64 s (bands at 68 k-points) on 16 vCPUs (AMD EPYC).", "r²SCAN+SOC single point with band energies, 2 runs (36 atoms, 24 k-points): 3.9 min (bands at 88 k-points) and 5.0 min (bands at 87 k-points) on 16 vCPUs (Intel Xeon).", "BoltzTraP2, band interpolation and Boltzmann transport, 3 runs (36 atoms, 35 bands): from 26 s to 31 s (both of those: 231 irreducible k-points) on 4 vCPUs (AMD EPYC), summing to 85 s.", "BoltzTraP2, band interpolation and search for valleys (36 atoms, 35 bands, 62 irreducible k-points): 2 s on 4 vCPUs (Intel Xeon).", "Together these used 3.0 vCPU-hours."]}}